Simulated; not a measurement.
{"material": "amorphous ZrO₂ on monolayer WSe₂", "family": "amorphous insulators on monolayer channels", "design": {"channel": "WSe2", "host": "Zr", "guest": null, "share": 0.2, "nitrogen": 0}, "what": "one periodic stack of amorphous ZrO₂ and monolayer WSe₂, with two interfaces", "formula": "W12Zr39H8O82Se24", "method": "A stack is periodic, with one perfect trigonal prismatic sheet of 12 formula units between the two faces of a film of the insulator. The film was melted and quenched alone by the learned potential PET-MAD, with every mass set to 25 u, and four hydrogens on each face, which extra anions balance (two H₂O in an oxide). Restraints kept it within 21 Å, the anions apart, and each hydrogen on an anion near its face. That potential, with D3's dispersion, laid the sheet on the film and set the stack's height. Then r²SCAN+rVV10 relaxed its atoms for up to about eight steps at Γ, and r²SCAN at one other k-point lined up the sheet and the film's middle by the potentials at their atoms. The insulator's edges are medians over 6 cells of the glass alone, which PET-MAD quenched and r²SCAN relaxed. They are from PBE0 with 1/ε∞ of exact exchange, in one snapshot of PET-MAD's zero-point and 300 K vibrations. The sheet is cut from the 2H crystal, as r²SCAN+rVV10 relaxes that. Its edges are the free sheet's in HSE06, each moved as spin–orbit coupling moves r²SCAN's. The code is our DFT code, but for the crystal, the spin–orbit shifts and the glass's ε∞, which are VASP's.", "check_against_measurements": {"summary": "This method failed its check, against 20 barriers for holes by photoemission on MoS₂ and WS₂ of one or more layers. A change of insulator was 1.31 eV off (root mean square), where 0.5 was allowed and predicting no change gives 1.28. The values were 1.0 eV off, and the worst, one each of TiO₂ and ZnO, 2.5 eV. Three changes of channel on silica were 0.95 eV off, against 0.57. Six conduction edges by internal photoemission were from 0.4 eV too low to 1.4 eV too high. These figures are from before hydrogen was tethered to the anions in the melt. The channel's gap, which the barrier for electrons subtracts, is unchecked, as are the density, the permittivity and the bonds.", "properties": {}}, "caveats": ["The barriers rest on the dipoles of the film's faces, which the potential and the assumed amount of hydrogen set, and the standard errors leave that out. The potential feels no long-range field, and nothing keeps a film unpolarised. So a stack's barriers are for the film's middle, between faces whose own can differ by 2 eV. An insulator that is grown on a sheet may meet it quite differently, and its screening of the sheet's gap isn't included.", "A stack has a gap if r²SCAN gives it over 0.3 eV at its one k-point. The others are averaged in, and the mean is unsound if they are the majority.", "By our own rule, a cell is partly crystallised if its cations' strongest Bragg peak is over half a perfect crystal's. Glassy ones have 0.15 to 0.4 of it, and some lie between.", "The hybrid's gaps of these glasses can miss those of real films by about 2 eV either way. Silica's is 9.9 eV against a measured 8.9 (Afanas'ev and Stesmans, 2000).", "The quick quench leaves defects in some films, such as molecules of water, or silicon with under four anions."], "this_stack": {"electron_barrier_ev": 0.825, "hole_barrier_ev": 2.86, "r2scan_gap_at_one_k_point_ev": 2.254}, "mean_of_all_stacks": {"electron_barrier_ev": 1.111, "hole_barrier_ev": 2.574, "percent_with_a_gap": 100.0}, "partly_crystallised": false, "strongest_bragg_peak_of_the_cations": 0.288, "closest_pair_across_without_hydrogen": {"atoms": "Se–O", "angstrom": 2.82}, "hydrogens_on_no_anion": 0, "quench_ps": 13.8, "structure_from_learned_potential": {"lattice_angstrom": [[11.424, 0.0, 0.0], [-5.712, 9.894, 0.0], [0.0, 0.0, 23.849]], "sites_fractional": [["W", 0.1466, 0.6573, 0.0654], ["Se", 0.8144, 0.3229, 0.9959], ["Se", 0.8137, 0.3246, 0.1347], ["W", 0.3134, 0.9905, 0.0657], ["Se", 0.9804, 0.6579, 0.9951], ["Se", 0.9795, 0.6572, 0.1348], ["W", 0.1469, 0.1577, 0.0662], ["Se", 0.8145, 0.827, 0.9959], ["Se", 0.8132, 0.8236, 0.135], ["W", 0.3129, 0.4909, 0.0656], ["Se", 0.9794, 0.1565, 0.9966], ["Se", 0.9801, 0.1577, 0.1358], ["W", 0.4794, 0.8241, 0.0653], ["Se", 0.1466, 0.4905, 0.9957], ["Se", 0.147, 0.4916, 0.1358], ["W", 0.4772, 0.3216, 0.0656], ["Se", 0.147, 0.9915, 0.9961], ["Se", 0.1463, 0.9901, 0.1353], ["W", 0.647, 0.6611, 0.0641], ["Se", 0.3123, 0.3232, 0.9966], ["Se", 0.3133, 0.3247, 0.1357], ["W", 0.8128, 0.9908, 0.0662], ["Se", 0.4792, 0.6577, 0.995], ["Se", 0.4808, 0.6582, 0.1347], ["W", 0.6466, 0.1572, 0.0658], ["Se", 0.313, 0.8241, 0.9956], ["Se", 0.3131, 0.8236, 0.1352], ["W", 0.8152, 0.4908, 0.0644], ["Se", 0.4799, 0.157, 0.996], ["Se", 0.48, 0.1573, 0.1356], ["W", 0.9798, 0.8241, 0.0652], ["Se", 0.6445, 0.4891, 0.9963], ["Se", 0.6465, 0.4938, 0.1321], ["W", 0.9809, 0.3247, 0.0659], ["Se", 0.647, 0.9909, 0.9961], ["Se", 0.6456, 0.9903, 0.1357], ["O", 0.6108, 0.6598, 0.824], ["Zr", 0.2812, 0.2894, 0.5941], ["O", 0.878, 0.2321, 0.8312], ["Zr", 0.0208, 0.3867, 0.3236], ["Zr", 0.3118, 0.9867, 0.606], ["O", 0.2592, 0.8154, 0.5526], ["Zr", 0.0345, 0.1424, 0.6917], ["O", 0.765, 0.448, 0.3643], ["O", 0.4704, 0.7541, 0.6141], ["O", 0.2128, 0.8901, 0.6721], ["Zr", 0.8576, 0.6006, 0.4245], ["Zr", 0.8638, 0.2601, 0.7499], ["O", 0.3981, 0.7275, 0.3207], ["O", 0.6097, 0.787, 0.3802], ["Zr", 0.5309, 0.6109, 0.5984], ["O", 0.909, 0.0027, 0.37], ["O", 0.4043, 0.4002, 0.311], ["Zr", 0.5487, 0.6509, 0.7475], ["O", 0.8196, 0.5649, 0.8186], ["O", 0.4876, 0.4047, 0.5642], ["O", 0.0953, 0.3153, 0.7571], ["O", 0.8664, 0.9397, 0.8597], ["O", 0.8129, 0.3303, 0.606], ["O", 0.8932, 0.6237, 0.6618], ["O", 0.8836, 0.0812, 0.7489], ["Zr", 0.8772, 0.8351, 0.5116], ["O", 0.6848, 0.0589, 0.5825], ["O", 0.8538, 0.1922, 0.5041], ["Zr", 0.2712, 0.6359, 0.5717], ["O", 0.71, 0.2968, 0.7809], ["Zr", 0.8833, 0.7982, 0.6623], ["O", 0.051, 0.6339, 0.4083], ["Zr", 0.1877, 0.969, 0.7551], ["Zr", 0.9006, 0.206, 0.5891], ["O", 0.5389, 0.1563, 0.5512], ["O", 0.9521, 0.8489, 0.5852], ["O", 0.3476, 0.6337, 0.742], ["Zr", 0.6181, 0.1971, 0.6356], ["O", 0.362, 0.1801, 0.7678], ["O", 0.9301, 0.4598, 0.7272], ["Zr", 0.965, 0.1208, 0.8292], ["O", 0.2527, 0.1099, 0.5572], ["O", 0.4326, 0.3596, 0.8751], ["O", 0.7705, 0.7221, 0.4331], ["O", 0.6959, 0.7724, 0.6445], ["O", 0.5881, 0.445, 0.7724], ["O", 0.8148, 0.2747, 0.294], ["O", 0.3052, 0.4846, 0.616], ["Zr", 0.1121, 0.7364, 0.33], ["Zr", 0.6314, 0.4977, 0.86], ["Zr", 0.3513, 0.8057, 0.7079], ["O", 0.4939, 0.8661, 0.4641], ["O", 0.2174, 0.611, 0.4801], ["O", 0.0824, 0.2671, 0.2897], ["Zr", 0.5864, 0.7351, 0.4695], ["Zr", 0.494, 0.8811, 0.3753], ["O", 0.2349, 0.1035, 0.3542], ["O", 0.793, 0.8703, 0.2671], ["O", 0.1888, 0.8698, 0.2706], ["O", 0.8591, 0.0385, 0.641], ["Zr", 0.6498, 0.931, 0.6534], ["Zr", 0.3797, 0.0857, 0.3904], ["O", 0.1932, 0.6264, 0.6626], ["O", 0.0412, 0.837, 0.801], ["O", 0.0028, 0.3227, 0.6654], ["Zr", 0.9788, 0.5004, 0.6424], ["Zr", 0.5499, 0.3148, 0.5041], ["O", 0.9355, 0.7387, 0.347], ["O", 0.0743, 0.494, 0.5723], ["O", 0.7773, 0.7107, 0.7406], ["O", 0.3121, 0.8892, 0.7688], ["O", 0.9921, 0.7483, 0.4849], ["O", 0.5274, 0.2569, 0.3501], ["O", 0.1315, 0.245, 0.4204], ["O", 0.2388, 0.3272, 0.5132], ["O", 0.4171, 0.6102, 0.5225], ["O", 0.1246, 0.1063, 0.7925], ["O", 0.6457, 0.3594, 0.6814], ["Zr", 0.9053, 0.1133, 0.4321], ["O", 0.2501, 0.2776, 0.6805], ["Zr", 0.6416, 0.0582, 0.4978], ["O", 0.2904, 0.8548, 0.3869], ["O", 0.5191, 0.5256, 0.676], ["O", 0.3686, 0.4379, 0.7616], ["O", 0.7062, 0.062, 0.4082], ["Zr", 0.7015, 0.228, 0.372], ["Zr", 0.2153, 0.2662, 0.3407], ["O", 0.6384, 0.6177, 0.3183], ["Zr", 0.2928, 0.2889, 0.8175], ["Zr", 0.2274, 0.4576, 0.7032], ["O", 0.7076, 0.1337, 0.6923], ["O", 0.2288, 0.4631, 0.3655], ["Zr", 0.2013, 0.1367, 0.4781], ["Zr", 0.6114, 0.4299, 0.3121], ["O", 0.4497, 0.5514, 0.4236], ["Zr", 0.2603, 0.4671, 0.4563], ["O", 0.1407, 0.2654, 0.8761], ["O", 0.2483, 0.9859, 0.46], ["O", 0.3974, 0.2509, 0.4465], ["O", 0.5793, 0.1714, 0.4466], ["Zr", 0.4588, 0.3291, 0.7086], ["Zr", 0.1817, 0.7774, 0.4676], ["Zr", 0.7808, 0.5129, 0.7394], ["O", 0.0683, 0.5652, 0.2936], ["O", 0.9995, 0.0251, 0.4819], ["O", 0.6767, 0.6945, 0.536], ["Zr", 0.8034, 0.814, 0.3447], ["O", 0.525, 0.0504, 0.3416], ["O", 0.6725, 0.3309, 0.8815], ["O", 0.4129, 0.1792, 0.6457], ["O", 0.7253, 0.4588, 0.479], ["O", 0.4673, 0.9723, 0.648], ["O", 0.0408, 0.9674, 0.6963], ["O", 0.5601, 0.8408, 0.726], ["O", 0.7458, 0.9274, 0.4872], ["Zr", 0.8495, 0.7695, 0.8288], ["O", 0.7687, 0.663, 0.9004], ["Zr", 0.4503, 0.594, 0.3409], ["O", 0.915, 0.2961, 0.3929], ["O", 0.6778, 0.386, 0.2434], ["O", 0.0762, 0.1965, 0.5984], ["H", 0.2194, 0.9412, 0.2436], ["H", 0.8405, 0.9627, 0.2546], ["H", 0.7176, 0.446, 0.2118], ["H", 0.7782, 0.3074, 0.2648], ["H", 0.6178, 0.232, 0.7716], ["H", 0.7022, 0.3104, 0.8438], ["H", 0.1431, 0.3391, 0.8966], ["H", 0.5994, 0.2474, 0.8958]]}, "structure_after_r2scan": {"lattice_angstrom": [[11.424, 0.0, 0.0], [-5.712, 9.894, 0.0], [0.0, 0.0, 23.849]], "sites_fractional": [["W", 0.1037, 0.6337, 0.0673], ["Se", 0.7721, 0.3001, 0.9972], ["Se", 0.7711, 0.2999, 0.1365], ["W", 0.27, 0.9666, 0.0671], ["Se", 0.9376, 0.634, 0.9967], ["Se", 0.9369, 0.6345, 0.1369], ["W", 0.1036, 0.1337, 0.0675], ["Se", 0.7709, 0.8033, 0.9964], ["Se", 0.7695, 0.7993, 0.1369], ["W", 0.2711, 0.4676, 0.0676], ["Se", 0.9368, 0.1332, 0.9974], ["Se", 0.9371, 0.1335, 0.1379], ["W", 0.437, 0.8006, 0.067], ["Se", 0.1043, 0.467, 0.9973], ["Se", 0.1041, 0.4674, 0.1377], ["W", 0.4361, 0.2995, 0.0671], ["Se", 0.1034, 0.9675, 0.9968], ["Se", 0.1029, 0.9663, 0.1371], ["W", 0.6042, 0.6359, 0.0658], ["Se", 0.2704, 0.3006, 0.9979], ["Se", 0.2705, 0.3002, 0.1377], ["W", 0.7703, 0.9671, 0.0677], ["Se", 0.4361, 0.634, 0.9964], ["Se", 0.4384, 0.6348, 0.1371], ["W", 0.604, 0.1337, 0.0671], ["Se", 0.2698, 0.8, 0.997], ["Se", 0.2705, 0.8003, 0.1372], ["W", 0.771, 0.4672, 0.0667], ["Se", 0.437, 0.1333, 0.997], ["Se", 0.437, 0.1335, 0.1373], ["W", 0.9358, 0.8003, 0.0666], ["Se", 0.6027, 0.4662, 0.9971], ["Se", 0.6024, 0.4689, 0.1354], ["W", 0.9381, 0.3002, 0.0674], ["Se", 0.6042, 0.9672, 0.997], ["Se", 0.6032, 0.9669, 0.1375], ["O", 0.6216, 0.6649, 0.8184], ["Zr", 0.293, 0.2903, 0.5928], ["O", 0.8834, 0.2292, 0.8318], ["Zr", 0.037, 0.3999, 0.3233], ["Zr", 0.3196, 0.9922, 0.6034], ["O", 0.2704, 0.8183, 0.553], ["Zr", 0.0463, 0.1461, 0.6929], ["O", 0.7735, 0.4543, 0.3662], ["O", 0.4798, 0.7583, 0.6143], ["O", 0.2227, 0.8938, 0.6698], ["Zr", 0.8761, 0.6096, 0.4246], ["Zr", 0.871, 0.2628, 0.7516], ["O", 0.4137, 0.7381, 0.3207], ["O", 0.6259, 0.7965, 0.3801], ["Zr", 0.5425, 0.6165, 0.5977], ["O", 0.9234, 0.0101, 0.3714], ["O", 0.4184, 0.4096, 0.3101], ["Zr", 0.5612, 0.6615, 0.742], ["O", 0.8226, 0.562, 0.8197], ["O", 0.5023, 0.4137, 0.5633], ["O", 0.1215, 0.3275, 0.7617], ["O", 0.8635, 0.9295, 0.86], ["O", 0.8256, 0.3351, 0.6072], ["O", 0.9024, 0.6233, 0.6611], ["O", 0.8915, 0.089, 0.748], ["Zr", 0.8922, 0.8461, 0.5097], ["O", 0.699, 0.066, 0.5812], ["O", 0.8676, 0.2011, 0.5038], ["Zr", 0.2792, 0.6366, 0.5719], ["O", 0.7146, 0.293, 0.7817], ["Zr", 0.8923, 0.7972, 0.6616], ["O", 0.0701, 0.6439, 0.4076], ["Zr", 0.1924, 0.9716, 0.7536], ["Zr", 0.9168, 0.2157, 0.589], ["O", 0.5566, 0.167, 0.5493], ["O", 0.958, 0.8484, 0.5841], ["O", 0.3604, 0.644, 0.7383], ["Zr", 0.6283, 0.2014, 0.6349], ["O", 0.3605, 0.1863, 0.7675], ["O", 0.9393, 0.463, 0.7282], ["Zr", 0.9609, 0.1094, 0.8299], ["O", 0.2612, 0.1136, 0.5546], ["O", 0.4186, 0.3808, 0.8695], ["O", 0.7848, 0.7285, 0.4338], ["O", 0.7046, 0.7781, 0.6474], ["O", 0.5948, 0.4403, 0.7724], ["O", 0.8321, 0.2919, 0.2926], ["O", 0.3202, 0.4904, 0.6161], ["Zr", 0.1301, 0.7491, 0.3304], ["Zr", 0.6201, 0.4937, 0.859], ["Zr", 0.3622, 0.8153, 0.7058], ["O", 0.5086, 0.8752, 0.464], ["O", 0.226, 0.6149, 0.4818], ["O", 0.0937, 0.275, 0.2908], ["Zr", 0.5996, 0.7435, 0.4694], ["Zr", 0.5115, 0.8915, 0.3749], ["O", 0.2444, 0.1183, 0.3695], ["O", 0.8156, 0.8805, 0.2678], ["O", 0.2125, 0.8935, 0.2752], ["O", 0.8721, 0.0479, 0.6409], ["Zr", 0.6617, 0.939, 0.652], ["Zr", 0.4021, 0.0978, 0.3916], ["O", 0.202, 0.6321, 0.6608], ["O", 0.0468, 0.8405, 0.7992], ["O", 0.0177, 0.3275, 0.6696], ["Zr", 0.9896, 0.5038, 0.6437], ["Zr", 0.5706, 0.3293, 0.5044], ["O", 0.9515, 0.7467, 0.3476], ["O", 0.084, 0.4843, 0.574], ["O", 0.79, 0.71, 0.7395], ["O", 0.323, 0.8983, 0.7669], ["O", 0.0123, 0.7633, 0.483], ["O", 0.5391, 0.2612, 0.3437], ["O", 0.1436, 0.2594, 0.4205], ["O", 0.2572, 0.3335, 0.5117], ["O", 0.4286, 0.6167, 0.5218], ["O", 0.118, 0.1057, 0.7841], ["O", 0.654, 0.3584, 0.6824], ["Zr", 0.9206, 0.1235, 0.4323], ["O", 0.2602, 0.2819, 0.6795], ["Zr", 0.6565, 0.0686, 0.4973], ["O", 0.3095, 0.8668, 0.3876], ["O", 0.5413, 0.5305, 0.6733], ["O", 0.3856, 0.451, 0.7553], ["O", 0.7211, 0.0716, 0.408], ["Zr", 0.7178, 0.2369, 0.3696], ["Zr", 0.2298, 0.2785, 0.3405], ["O", 0.6539, 0.6257, 0.3199], ["Zr", 0.2811, 0.2964, 0.8102], ["Zr", 0.2388, 0.4644, 0.7015], ["O", 0.7166, 0.1386, 0.692], ["O", 0.2441, 0.4717, 0.3646], ["Zr", 0.2194, 0.1471, 0.4723], ["Zr", 0.6283, 0.4407, 0.3096], ["O", 0.463, 0.5629, 0.4228], ["Zr", 0.2734, 0.4749, 0.4565], ["O", 0.1354, 0.2391, 0.8762], ["O", 0.2767, 0.9986, 0.4628], ["O", 0.4222, 0.2687, 0.4471], ["O", 0.5956, 0.1839, 0.4442], ["Zr", 0.4675, 0.333, 0.708], ["Zr", 0.2007, 0.789, 0.4678], ["Zr", 0.788, 0.5134, 0.7405], ["O", 0.0841, 0.5789, 0.2931], ["O", 0.0177, 0.0377, 0.4821], ["O", 0.6898, 0.7072, 0.5362], ["Zr", 0.8197, 0.8223, 0.3452], ["O", 0.5422, 0.0589, 0.3401], ["O", 0.643, 0.3158, 0.8787], ["O", 0.4202, 0.1855, 0.6429], ["O", 0.7497, 0.4738, 0.4817], ["O", 0.4781, 0.9809, 0.6456], ["O", 0.0495, 0.9688, 0.6921], ["O", 0.5714, 0.8526, 0.7248], ["O", 0.7619, 0.9368, 0.4857], ["Zr", 0.8503, 0.7607, 0.8295], ["O", 0.7588, 0.6538, 0.9003], ["Zr", 0.4661, 0.604, 0.34], ["O", 0.9284, 0.3054, 0.3915], ["O", 0.7257, 0.4292, 0.2432], ["O", 0.0899, 0.2058, 0.5978], ["H", 0.2614, 0.9608, 0.2474], ["H", 0.8622, 0.9713, 0.2535], ["H", 0.7869, 0.4994, 0.2179], ["H", 0.802, 0.3338, 0.2642], ["H", 0.6262, 0.229, 0.7677], ["H", 0.6841, 0.2992, 0.8435], ["H", 0.1487, 0.303, 0.9053], ["H", 0.5669, 0.2308, 0.8902]]}, "definitions": "The barrier for holes is the channel's valence edge less the insulator's, and that for electrons is the insulator's conduction edge less the channel's. By our own rule, the glass's valence edge passes over one filled level for every 20 anions, which in oxides usually puts it 0.2 to 0.7 eV under the highest, and with nitrogen can put it further. Its conduction edge passes over up to as many empty levels that are spread over fewer than ten atoms.", "run_times": ["r²SCAN and HSE06 on the channel in our DFT code, 2 runs (3 to 12 atoms): 24 to 45 s each on 16 vCPUs (AMD EPYC, Intel Xeon).", "melt, quench and vibrations of the glass with PET-MAD, 6 runs (99 atoms): 888 to 1,535 s each on 4 vCPUs (AMD EPYC, Intel Xeon).", "r²SCAN relaxation of the glass in our DFT code, 6 runs (99 atoms): 70 to 394 s each on 16 vCPUs (AMD EPYC, Intel Xeon).", "levels of the glass in our DFT code, once with HSE06 and twice with dielectric-dependent PBE0, 6 runs (99 atoms): 195 to 486 s each on 16 vCPUs (AMD EPYC, Intel Xeon).", "melt and quench of the film with PET-MAD, 16 runs (129 atoms): 1,413 to 2,103 s each on 4 vCPUs (AMD EPYC).", "relaxation of the sheet on the film with PET-MAD and D3, 16 runs (165 atoms): 220 to 717 s each on 4 vCPUs (AMD EPYC, Intel Xeon).", "r²SCAN+rVV10 relaxation of the stack in our DFT code, 16 runs (165 atoms): 67 to 213 s each on 16 vCPUs (AMD EPYC, Intel Xeon)."]}